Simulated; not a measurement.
{"formula": "Sr4MgRh3O12", "space_group": "Im-3m", "property": "orbital make-up of the electronic states", "method": {"name": "r²SCAN, with Löwdin's projections of the states", "program": "our DFT code", "known_error": "In our tests on 61 crystals, our DFT code and VASP agreed within 0.05 eV on a centre and 1 point on a share nine times in ten, but another choice of orbitals often changes a share by 10 to 60% of itself, and typically moves a centre by 0.1 eV, or by 0.3 for an early metal's d and 0.7 for a metal's p."}, "notes": ["Our DFT code projects the states on free atoms' orbitals, made orthogonal by Löwdin's method, and our own script averages over energy, so counts and shares are approximate.", "A shell's centre is the mean energy of the middle 80% of its filled states, over all its element's atoms, and its marks are the means around their 10% and 90% points. Its count includes its share of the bonds, so a formally empty shell has one too.", "What a shell has below the lowest energy that is counted, as in the 2s bands of N, O and F, is left out, so its count can be short.", "Energies are from the Fermi level, and states are counted down to −12 eV. A shell may have gaps between its marks, so its centre is a mean and needn't be a level. Weight in a distant band can pull a mark far out, and the centre too.", "Densities of states are of both spins, and are converged to about 5%, except beside narrow peaks and in dips. Those at the Fermi level are averaged over about 0.1 eV, so beside a steep edge they take in its tail.", "The rest of the states lies in shells that aren't named, such as most elements' outer s, or in no orbital, as between the atoms. Most metals' empty p shells aren't projected on, so their neighbours' counts and shares take in part of that weight.", "The empty d shell of Sr is projected on for the shares, and not for the counts.", "The d shell of Sr is wide enough to take in part of the neighbours' states, so its weight at the Fermi level can be too high.", "The remaining notes are on the crystal's structure and ground state.", "Without a U, r²SCAN can turn an insulating oxide or halide with moments into a metal.", "r²SCAN can give a metal moments that are too large, or that the real one lacks, and can choose the wrong order."], "caution": "The crystal's structure or ground state is in some doubt; see the notes after the results.", "values": {"filled_shells": {"Rh 4d": {"electrons_per_atom": 6.7, "centre_eV": -4.63, "lower_mark_eV": -7.1, "upper_mark_eV": -0.8}, "O 2p": {"electrons_per_atom": 5.1, "centre_eV": -3.33, "lower_mark_eV": -6.4, "upper_mark_eV": -1.2}}, "states_at_the_fermi_level_per_eV_per_atom": 0.31, "mean_states_per_eV_per_atom_in_ranges_from_the_fermi_level": {"−1.5 to 0 eV": 0.47, "−0.3 to 0 eV": 0.12, "0 to 0.3 eV": 0.61, "0 to 1.5 eV": 0.26}, "shares_at_the_fermi_level_percent": {"Rh 4d": 52, "O 2p": 39, "Sr 4d": 4, "the rest": 5}, "states_at_the_fermi_level_per_eV_per_atom_of_its_element": {"Sr 4d": 0.062, "Rh 4d": 1.1, "O 2p": 0.2}}, "structure": {"cell": {"a": 7.874}, "sites": [["Sr", "8c", 0.25, 0.25, 0.25], ["Mg", "2a", 0, 0, 0], ["Rh", "6b", 0, 0.5, 0.5], ["O", "12d", 0.25, 0, 0.5], ["O", "12e", 0.257, 0, 0]], "relaxed_in": "r²SCAN", "starting_structure": "a calculated one from the Alexandria database"}, "ground_state": {"method": "r²SCAN", "program": "our DFT code", "energy_above_hull_meV_per_atom": 37, "magnetic_order": "ferromagnetic"}, "notes_on_the_results": {"notes": ["Within 1.5 eV of the Fermi level the density of states, per eV and atom and averaged over about 0.1 eV, is highest (0.77) at −0.90 eV. Within 1.5 eV of the Fermi level it is lowest (0.058) at −0.25 eV.", "The remaining notes are on the crystal's structure and ground state.", "The ground state leaves out spin–orbit coupling, which is strong on Rh, and can change or remove the moments, and with them the order and any gap."]}, "run_times": {"this_property": ["Our DFT code, r²SCAN single point with density of states, 2 runs (20 atoms, 7×7×7 k-mesh, 12×12×12 k-mesh for the density of states, spin-polarised): 36 to 38 s each on 16 vCPUs (AMD EPYC).", "Of these, the runs added for the analysis of the shells (methods run: r²SCAN) used 9.6 vCPU-minutes.", "Of these, the runs added for the analysis of the Fermi level (methods run: r²SCAN) used 10 vCPU-minutes.", "A calculation may also rest on runs that weren't added for it."]}}